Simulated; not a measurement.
{"formula": "HgTe", "space_group": "F-43m", "property": "the optical frequencies, with the atoms that move in each", "method": {"name": "lattice dynamics at Γ, starting from the crystal as relaxed in revPBE+D3", "program": "our DFT code", "run_in": "revPBE+D3", "as_run": ["Our DFT code calculated the vibrations at Γ by perturbation theory in revPBE+D3, for the relaxed crystal."], "in_general": "The harmonic frequencies at the zone centre of the primitive cell are calculated in the ground state's own method and magnetic order, for a metal or an insulator. They leave out the longitudinal shift, anharmonicity and the rest of the zone, so they can't show that a crystal is stable. Against 15 or more crystals' measurements, r²SCAN's and HSE06's highest frequency was typically 2 or 3% off, more if soft. Our DFT code gives the force constants, or VASP the forces on displaced atoms, from which our own scripts take them. The scripts impose the crystal's symmetry and the acoustic sum rule, and find the modes."}, "notes": ["Our DFT code calculated the vibrations at Γ by perturbation theory in revPBE+D3, for the relaxed crystal."], "values": {"lowest_optical_vibration_at_Γ_in_cm⁻¹": 112, "highest_vibration_at_Γ_without_the_longitudinal_shift_in_cm⁻¹": 112}, "structure": {"cell": {"a": 6.515}, "sites": [["Hg", "4a", 0, 0, 0], ["Te", "4c", 0.25, 0.25, 0.25]], "relaxed_in": "revPBE+D3", "starting_structure": "a measured one from the Crystallography Open Database"}, "notes_on_the_results": {"notes": ["Optical vibrations at Γ in cm⁻¹: 112 (×3). Its kinetic energy is 61% Te and 39% Hg.", "Each element's frequency in cm⁻¹, if one of its atoms moved in every primitive cell, all in step, with the other atoms held, as a root mean square over sites and directions: Hg 70 and Te 87. The root mean square of all the frequencies at Γ, with the three acoustic ones as zero, is 79 cm⁻¹."]}, "run_times": {"this_calculation": ["Our DFT code, revPBE+D3 DFPT Γ-point phonons with their ground state (2 atoms, 14×14×14 k-mesh): 37 s on 4 vCPUs (Intel Xeon)."]}}